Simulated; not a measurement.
{"formula": "Sr5As2OS", "space_group": "P4/mmm", "property": "band gap", "method": {"name": "HSE06, without phonons or spin–orbit coupling, but for the values that name the coupling", "program": "dft", "known_error": "In our tests on 150 semiconductors to which it gave 1 to 4 eV, HSE06 missed the measured gap by 0.3 eV on average, and was up to about 1 eV too narrow in ionic ones."}, "notes": ["In our tests on 16 gaps under 4 eV, HSE06 with the coupling was 0.2 eV narrower than measured on average, and it can be 1 eV narrower in an ionic crystal."], "values": {"band_gap_eV": 1.8, "gap_type": "direct", "valence_top_at": "Γ", "conduction_bottom_at": "Γ", "least_direct_gap_eV": 1.8, "band_gap_with_spin_orbit_eV": 1.72}, "structure": {"cell": {"a": 4.734, "c": 11.2}, "sites": [["Sr", "1a", 0, 0, 0], ["Sr", "2e", 0, 0.5, 0.5], ["Sr", "2h", 0.5, 0.5, 0.2523], ["As", "2g", 0, 0, 0.2956], ["O", "1d", 0.5, 0.5, 0.5], ["S", "1c", 0.5, 0.5, 0]], "relaxed_in": "r²SCAN+rVV10", "starting_structure": "a calculated one from the Alexandria database"}, "ground_state": {"method": "r²SCAN+rVV10", "program": "dft", "energy_above_hull_meV_per_atom": 66, "band_gap_eV": 1.44, "magnetic_order": "none"}, "notes_on_the_results": {"notes": ["The gap with spin–orbit coupling is HSE06's, less the 0.08 eV that the coupling takes from the gap in r²SCAN on this structure."]}, "run_times": {"this_property": ["HSE06 single point with band energies (9 atoms, 64 k-points, bands at 1 k-point): 15 s on 16 vCPUs (AMD EPYC).", "r²SCAN single point, 2 runs (9 atoms): 7 s (36 k-points) and 11 s (144 k-points) on 4 vCPUs (AMD EPYC).", "r²SCAN single point with band energies, 2 runs (9 atoms, 36 k-points): 5 s (bands at 3 k-points) and 14 s (bands at 45 k-points) on 4 vCPUs (AMD EPYC).", "r²SCAN+SOC single point with band energies (9 atoms, 36 k-points, with a search for the band edges over many further k-points): 11 s on 16 vCPUs (AMD EPYC).", "Together these used 9.4 vCPU-minutes.", "Of these, the runs added for a study of the band edges with spin–orbit coupling (methods run: r²SCAN, r²SCAN+SOC) used 5.4 vCPU-minutes.", "A calculation may also rest on runs that weren't added for it."]}}